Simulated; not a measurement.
{"formula": "Ni5Ga4Al", "space_group": "P4/mmm", "property": "optical response and colour of a metal", "method": {"name": "r²SCAN", "program": "dft", "known_error": "In our tests on 21 metals, its reflectance near 633 nm missed the measured one by 4 percentage points in the median, but by 19 to 28 in copper, TiN and AuAl₂, and in an earlier test by 38 in VN."}, "notes": ["The spectrum is that of independent particles, without local fields or spin–orbit coupling. The free electrons' damping isn't calculated, but taken as 0.1 eV. The transitions between bands are smeared by 0.1 eV, and their lifetimes, which would smooth peaks and dips, are left out.", "A reflectance is a flat surface's at normal incidence, and the colour is that of its mirror reflection in daylight. They and ε are means over polarisations. The film is free-standing and has that mean ε, and the sunlight is AM1.5G. The sphere is far smaller than the wavelength, and a value for a range is a mean over photon energy. The dip is the lowest clear local minimum from 390 to 750 nm, and its place is only rough.", "The lowest plasmon is taken as the first energy at which ε₁ rises through zero with an ε₂ under 2, or under 5 if that zero is sharp. The strongest peak of energy loss can lie far higher. Over 8 eV ε₁ often grazes zero, so the plasmon can be many eV wide, and another zero could have counted. Its energy hasn't been tested against measurement."], "structure": {"cell": {"a": 2.882, "c": 14.296}, "sites": [["Ni", "1a", 0, 0, 0], ["Ni", "2g", 0, 0, 0.2006], ["Ni", "2g", 0, 0, 0.4008], ["Ga", "2h", 0.5, 0.5, 0.1003], ["Ga", "2h", 0.5, 0.5, 0.3012], ["Al", "1d", 0.5, 0.5, 0.5]], "relaxed_in": "r²SCAN", "starting_structure": "a calculated one from the Alexandria database"}, "values": {"unscreened_plasma_energy_of_free_electrons_eV": 7.07, "least_unscreened_plasma_energy_over_polarisations_eV": 6.8, "polarisation_of_plasmon_and_onset": "none, as they are those of the mean ε", "lowest_plasmon_eV": 17.83, "interband_onset_eV": null, "reflectance_percent": {"450 nm": 44, "550 nm": 43, "633 nm": 36, "650 nm": 36}, "permittivity_at_633_nm": {"ε1": 2.0, "ε2": 8.8}, "dip_in_reflectance": {"wavelength_nm": 630, "reflectance_percent": 36}, "interband_ε2": {"0.5 eV": 4.8, "0.75 eV": 1.7, "1 eV": 1.6, "1.25 eV": 3.5, "1.5 eV": 4.3, "2 eV": 8.6, "3 eV": 8.1, "5 eV": 7.2}, "colour_CIELAB": {"L*": 71, "a*": -7, "b*": -2, "C*": 7}, "sunlight_absorbed_by_an_opaque_piece_percent": 39, "daylight_through_a_10_nm_film_percent": 36, "width_of_hyperbolic_range_eV": 0.0, "absorption_of_a_small_sphere_in_water_um2_per_um3": {"400 to 700 nm": 21, "700 to 1350 nm": 11}, "mean_interband_ε2_from_800_to_2500_nm": 2.8}, "ground_state": {"method": "r²SCAN", "program": "dft", "energy_above_hull_meV_per_atom": 31, "magnetic_order": "none"}, "notes_on_the_results": {"notes": ["The free electrons' plasma energy is 7.07 eV (7.2 across c and 6.8 along c). The mean ε₁ first rises through zero at 1.82 eV, but with an ε₂ of 7.7 that is too damped to count as a plasmon. The lowest zero that is sharp, or has little loss, is the plasmon at 17.83 eV.", "Up to 8 eV, the mean ε₂ of the transitions between bands has local peaks of 13 at 2.4 eV, 19 at 4.4 eV and 16 at 5.9 eV. It is already over 1 at 0.3 eV, the lowest energy that is looked at, so no onset is given. A clear window, in which it stays under 1 just above the plasmon, is looked for only where the plasmon lies under 5 eV.", "Between 0.5 and 5 eV, a small sphere of it in water absorbs with its most prominent peak at 4.89 eV, where its cross-section for each volume is 52 μm² per μm³ and ε is 0.35 + 8.2i. The sphere's plasmon needs ε₁ near −3.5 and a small ε₂.", "From 2.65 eV to 2.95 eV, ε₁ is negative for one polarisation and positive for another, and that is the widest of several such stretches. But to count as hyperbolic it has to be larger in size than ε₂ in both, and no such range is 0.05 eV wide. Within that stretch it comes nearest at 2.80 eV, where ε is −0.81 + 9.8i across c and 0.36 + 10i along c."]}, "run_times": {"this_property": ["r²SCAN single point with independent-particle optics (10 atoms, 484 k-points, 242-point k-mesh for the optics, 139 bands, k·p interpolation between the k-points): 2.4 min on 4 vCPUs (AMD EPYC)."]}}